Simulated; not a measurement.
{"material": "amorphous SiO₂/largely crystalline HfO₂ with an oxide layer of 75% Al and 25% W", "family": "dipole layers between amorphous silica and largely crystalline hafnia", "design": {"dopant": "W", "codopant": "Al", "share": 75}, "added_cations_1e14_per_cm2": {"Al": 5.44, "W": 1.81}, "method": "Learned potentials made this structure. NEP89 quenched the two films, and PET-MAD relaxed them, and then, with every mass set to 25 u, melted the middle of the stack at 5000 K, held it at 3200 K for 4.5 ps, cooled it to 1400 K in 9 ps and then to 100 K, and relaxed it. r²SCAN at 500 eV (PAW, Γ point, dipole correction) then relaxed it for up to 12 steps, towards 0.12 eV/Å. Atoms tagged 0 stayed where the potentials put them, and those tagged 2 moved as one body. The undoped stacks' and crystalline oxides' values were calculated beforehand in the DFT code, with the same PAW files. A threshold shift is the vacuum step of a blank, which is the same stack with a layer of HfO₂, less this stack's.", "check_against_measurements": "This method missed its check: for six elements, differences between mean shifts were 0.32 V off, where 0.25 was allowed and predicting no change gives 0.44. That supports a large change's direction, and not its size. The other quantities are unchecked. Measured with Al alone, in other stacks: +40 mV for each 10¹⁴/cm² (Suarez-Segovia et al., IEEE Electron Device Letters), and +0.12 V for 0.56 nm of its oxide (Zheng et al., IEEE Transactions on Electron Devices, 2022). No measured shift was compared for W.", "limits": "There is no silicon channel, gate metal or fixed charge, and the layer was put at the interface by hand. The potentials have no explicit long-range electrostatics. PET-MAD's energies favour large dipoles more than r²SCAN's do, so it probably exaggerates differences between layers. The slab's free faces can set its gap. The melt's height is fixed by an assumed volume for each oxide, which the added thickness mostly repeats.", "note": "This is one small glass. Its step scatters from glass to glass by 0.6 to 1.2 V, depending on the layer, so only the mean of many is a prediction. A state's shares are as the DFT code divides it among the atoms, and another division would give other shares.", "zero_of_the_shifts": "The blank only adds HfO₂ to HfO₂, which should shift nothing, yet its vacuum step lies 0.26 ± 0.05 V from that of the stack with no layer, for an unknown cause. So the zero of these shifts is unsure by about that much, and those from the blank were mostly more negative than the measured ones.", "threshold_shift_of_all_cells_V": {"mean": 0.065, "standard_error": 0.077, "cells": 125, "mean_from_the_stack_with_no_layer": 0.329}, "r2SCAN": {"vacuum_step_hafnia_less_silica_eV": -2.55, "slab_gap_eV": 2.929, "highest_filled_state_shares": {"O": 0.96, "Si": 0.03, "Hf": 0.0, "Al": 0.01, "W": 0.0}, "lowest_empty_state_shares": {"O": 0.39, "Si": 0.02, "Hf": 0.03, "Al": 0.01, "W": 0.56}, "threshold_shift_V": 1.552, "largest_force_left_eV_per_angstrom": 0.109, "dopants": {"Al": {"effective_coordination_number": 4.43, "oxygen_bond_angstrom": 1.815, "share_of_its_oxygens_on_Si": 0.37, "share_of_its_oxygens_on_Hf": 0.52}, "W": {"effective_coordination_number": 4.43, "oxygen_bond_angstrom": 1.825, "share_of_its_oxygens_on_Si": 0.2, "share_of_its_oxygens_on_Hf": 0.4}}, "Si_O_Si_bridges": 39, "oxygens_on_one_Si": 17, "O_O_bonds": 0}, "structure_from_the_learned_potentials": {"cell_angstrom": [10.5, 10.5, 29.0], "elements": "O O Si Si Si Si O Si O O O Si O O O O O O O O Si Si Si Si O O O O O O O Si O O O O O O Si O Si O O O Si Si Si Si O O Si Si Si O O O Si O O O O O O Si Si Si O O O O O O Hf O O O Hf O Hf O O Hf Hf O Hf O O O O Hf O Hf Hf O O O O O O O O O O O O O O O O Hf O O Hf Hf O Hf O O O O Hf Hf Hf O Hf Hf Hf Hf O O O O O O Hf O O O O Hf Hf O O Hf Al O O O O Al Al O O O O Al Al O W W Al O O O O O O", "tags": "01000011111001110101001001000010001001101101101111101111101100010011000011211122222122212221112211222121211111121222211212121221121122211211212111111111111111111111111", "positions_angstrom": [[1.488, 1.186, 6.901], [3.792, 1.197, 10.213], [5.208, 3.607, 6.245], [2.001, 6.512, 8.466], [0.108, 1.765, 7.595], [2.524, 10.424, 6.675], [7.978, 3.174, 13.916], [7.517, 7.952, 11.97], [3.738, 10.078, 12.229], [8.367, 5.287, 14.999], [7.381, 0.107, 10.552], [10.142, 4.735, 7.895], [2.964, 9.984, 8.194], [1.902, 4.032, 16.402], [0.647, 6.271, 15.487], [7.128, 6.794, 12.952], [0.076, 7.246, 5.101], [7.866, 5.7, 18.094], [6.92, 10.474, 6.113], [0.168, 5.754, 18.239], [5.449, 0.636, 6.447], [6.545, 5.991, 6.386], [3.569, 10.169, 16.843], [3.738, 6.014, 6.11], [5.057, 3.62, 7.861], [5.644, 1.311, 12.212], [7.717, 6.801, 5.63], [5.443, 2.107, 5.768], [2.614, 6.814, 5.277], [1.752, 9.341, 5.743], [2.475, 6.957, 9.938], [5.653, 4.68, 8.924], [9.348, 0.839, 7.086], [1.266, 7.563, 7.47], [5.217, 9.418, 9.675], [9.539, 5.99, 7.075], [3.376, 6.123, 7.695], [1.464, 4.149, 13.891], [8.253, 3.95, 10.386], [9.103, 8.836, 6.216], [4.625, 8.781, 12.566], [0.305, 1.636, 9.176], [10.342, 3.314, 7.115], [8.963, 8.568, 12.272], [6.932, 0.349, 12.086], [9.23, 7.217, 6.03], [4.04, 1.151, 11.847], [5.59, 8.331, 15.401], [4.689, 5.452, 9.964], [9.151, 4.534, 9.156], [10.423, 2.023, 10.718], [4.172, 0.146, 9.072], [3.599, 6.216, 10.896], [8.851, 2.466, 10.708], [6.727, 3.841, 9.809], [4.283, 7.445, 11.768], [1.748, 5.093, 15.121], [7.96, 9.428, 8.31], [0.854, 3.209, 11.229], [7.249, 7.95, 10.368], [6.523, 4.466, 5.819], [3.907, 4.44, 5.682], [3.986, 0.092, 5.927], [6.899, 9.365, 9.592], [1.427, 7.761, 5.853], [8.323, 10.082, 6.884], [6.288, 9.209, 12.382], [3.152, 2.251, 12.562], [5.176, 6.732, 5.92], [1.083, 5.178, 8.506], [6.45, 5.825, 8.037], [5.37, 0.556, 8.067], [6.292, 4.236, 18.544], [3.488, 1.096, 16.17], [7.425, 4.218, 22.076], [6.787, 3.225, 16.523], [7.375, 1.411, 19.72], [9.175, 5.503, 20.286], [7.426, 7.998, 23.455], [0.43, 6.752, 21.874], [3.926, 4.223, 22.086], [5.676, 5.334, 22.36], [3.924, 8.001, 23.461], [5.008, 4.689, 17.083], [5.676, 0.09, 22.368], [0.426, 4.222, 22.086], [9.175, 1.453, 23.848], [7.056, 0.349, 18.012], [2.175, 1.457, 23.855], [3.925, 2.753, 23.479], [5.676, 1.455, 23.846], [0.289, 7.072, 19.873], [7.408, 7.1, 19.649], [1.07, 1.688, 15.043], [2.176, 9.15, 23.892], [2.176, 3.902, 23.899], [5.611, 6.773, 15.717], [2.155, 0.52, 20.271], [9.172, 3.898, 23.897], [0.428, 9.476, 22.076], [3.918, 1.504, 21.893], [3.206, 6.082, 18.124], [2.174, 6.707, 23.839], [0.12, 0.689, 11.637], [7.424, 1.5, 21.89], [5.618, 2.617, 19.481], [5.75, 0.17, 20.23], [9.142, 8.093, 19.848], [8.109, 0.496, 13.134], [3.942, 1.409, 19.779], [8.776, 1.462, 16.074], [3.914, 6.752, 21.875], [9.286, 6.045, 16.56], [0.428, 8.0, 23.46], [5.678, 9.146, 23.887], [2.176, 0.096, 22.373], [7.426, 9.472, 22.069], [9.582, 8.017, 16.717], [5.884, 5.495, 20.042], [3.924, 9.477, 22.076], [8.22, 9.635, 16.731], [0.425, 2.753, 23.48], [2.017, 4.515, 18.449], [9.177, 6.703, 23.828], [0.461, 1.375, 19.633], [9.176, 5.333, 22.36], [2.175, 5.34, 22.364], [3.58, 7.076, 19.75], [5.386, 8.053, 19.587], [5.679, 3.899, 23.898], [2.948, 2.834, 18.895], [0.34, 3.331, 19.244], [5.674, 6.706, 23.826], [0.427, 1.505, 21.893], [7.426, 2.751, 23.476], [2.087, 5.523, 20.29], [9.18, 0.605, 20.201], [9.174, 9.143, 23.885], [9.522, 3.977, 16.873], [9.945, 10.061, 13.048], [9.177, 0.09, 22.369], [5.921, 4.774, 13.988], [7.424, 6.746, 21.872], [0.842, 8.405, 15.504], [7.584, 5.101, 13.297], [8.268, 4.805, 11.733], [4.581, 8.592, 14.17], [2.29, 9.236, 16.532], [1.956, 8.15, 19.696], [2.11, 3.688, 12.292], [9.429, 4.368, 18.903], [4.055, 10.382, 18.417], [3.945, 3.452, 14.988], [8.063, 3.206, 19.071], [3.161, 5.95, 14.979], [5.774, 9.527, 18.602], [2.576, 2.414, 15.429], [2.95, 5.14, 11.857], [4.772, 5.032, 15.31], [8.281, 3.184, 15.645], [0.016, 0.984, 16.136], [4.926, 9.204, 16.645], [0.953, 8.804, 13.664], [9.952, 9.972, 15.344], [7.226, 8.432, 18.047], [7.067, 9.02, 15.305], [0.243, 0.673, 17.815]]}, "structure_after_r2SCAN": {"cell_angstrom": [10.5, 10.5, 29.0], "elements": "O O Si Si Si Si O Si O O O Si O O O O O O O O Si Si Si Si O O O O O O O Si O O O O O O Si O Si O O O Si Si Si Si O O Si Si Si O O O Si O O O O O O Si Si Si O O O O O O Hf O O O Hf O Hf O O Hf Hf O Hf O O O O Hf O Hf Hf O O O O O O O O O O O O O O O O Hf O O Hf Hf O Hf O O O O Hf Hf Hf O Hf Hf Hf Hf O O O O O O Hf O O O O Hf Hf O O Hf Al O O O O Al Al O O O O Al Al O W W Al O O O O O O", "tags": "01000011111001110101001001000010001001101101101111101111101100010011000011211122222122212221112211222121211111121222211212121221121122211211212111111111111111111111111", "positions_angstrom": [[1.488, 1.186, 6.901], [3.767, 1.205, 10.203], [5.208, 3.607, 6.245], [2.001, 6.512, 8.466], [0.108, 1.765, 7.595], [2.524, 10.424, 6.675], [7.557, 3.123, 13.744], [7.414, 7.919, 11.913], [3.649, 10.034, 12.172], [8.126, 5.159, 14.877], [7.323, 0.104, 10.531], [10.142, 4.735, 7.895], [2.964, 9.984, 8.194], [1.604, 3.916, 16.294], [0.356, 6.136, 15.38], [6.972, 6.776, 12.888], [0.076, 7.246, 5.101], [7.48, 5.592, 17.977], [6.92, 10.474, 6.113], [-0.205, 5.567, 18.132], [5.449, 0.636, 6.447], [6.545, 5.991, 6.386], [3.335, 10.111, 16.633], [3.738, 6.014, 6.11], [5.057, 3.62, 7.861], [5.557, 1.271, 12.216], [7.717, 6.801, 5.63], [5.443, 2.107, 5.768], [2.614, 6.814, 5.277], [1.752, 9.341, 5.743], [2.451, 6.934, 9.951], [5.653, 4.68, 8.924], [9.348, 0.839, 7.086], [1.266, 7.563, 7.47], [5.182, 9.414, 9.672], [9.539, 5.99, 7.075], [3.376, 6.123, 7.695], [1.366, 3.986, 13.832], [8.238, 3.95, 10.366], [9.103, 8.836, 6.216], [4.557, 8.754, 12.515], [0.27, 1.598, 9.172], [10.342, 3.314, 7.115], [8.862, 8.513, 12.233], [6.854, 0.327, 12.059], [9.23, 7.217, 6.03], [3.964, 1.108, 11.833], [5.465, 8.274, 15.351], [4.675, 5.425, 9.969], [9.149, 4.529, 9.155], [10.375, 1.987, 10.698], [4.172, 0.146, 9.072], [3.57, 6.174, 10.887], [8.817, 2.467, 10.716], [6.714, 3.828, 9.805], [4.246, 7.397, 11.756], [1.505, 5.002, 15.048], [7.96, 9.428, 8.31], [0.819, 3.176, 11.171], [7.186, 7.936, 10.313], [6.523, 4.466, 5.819], [3.907, 4.44, 5.682], [3.986, 0.092, 5.927], [6.866, 9.364, 9.555], [1.427, 7.761, 5.853], [8.323, 10.082, 6.884], [6.211, 9.193, 12.337], [3.043, 2.169, 12.585], [5.176, 6.732, 5.92], [1.083, 5.178, 8.506], [6.45, 5.825, 8.037], [5.37, 0.556, 8.067], [5.907, 4.112, 18.44], [3.263, 0.999, 15.883], [6.984, 4.037, 21.949], [6.405, 3.142, 16.317], [6.935, 1.287, 19.61], [8.787, 5.296, 20.156], [6.985, 7.818, 23.328], [-0.01, 6.572, 21.746], [3.485, 4.043, 21.958], [5.235, 5.154, 22.232], [3.483, 7.821, 23.333], [4.702, 4.676, 17.0], [5.235, -0.09, 22.24], [-0.015, 4.042, 21.958], [8.734, 1.272, 23.72], [6.716, 0.247, 17.908], [1.734, 1.277, 23.728], [3.484, 2.573, 23.352], [5.235, 1.274, 23.718], [-0.104, 6.891, 19.752], [7.008, 6.959, 19.535], [0.784, 1.573, 14.993], [1.735, 8.97, 23.764], [1.735, 3.722, 23.771], [5.42, 6.715, 15.667], [1.716, 0.363, 20.121], [8.731, 3.718, 23.77], [-0.012, 9.296, 21.948], [3.477, 1.324, 21.765], [2.787, 5.92, 18.008], [1.733, 6.527, 23.711], [0.054, 0.656, 11.621], [6.983, 1.32, 21.763], [5.196, 2.49, 19.376], [5.329, 0.01, 20.103], [8.754, 7.908, 19.819], [8.038, 0.462, 13.098], [3.522, 1.261, 19.646], [8.469, 1.402, 15.853], [3.473, 6.572, 21.747], [8.974, 5.94, 16.478], [-0.013, 7.82, 23.332], [5.237, 8.965, 23.76], [1.735, -0.085, 22.245], [6.985, 9.292, 21.941], [9.377, 7.888, 16.736], [5.451, 5.358, 19.932], [3.483, 9.297, 21.948], [8.07, 9.549, 16.802], [-0.016, 2.572, 23.352], [1.618, 4.342, 18.329], [8.736, 6.522, 23.7], [-0.006, 1.155, 19.504], [8.735, 5.153, 22.232], [1.734, 5.16, 22.236], [3.187, 6.912, 19.616], [4.966, 7.917, 19.393], [5.238, 3.719, 23.77], [2.557, 2.665, 18.73], [-0.074, 3.093, 19.086], [5.233, 6.525, 23.698], [-0.014, 1.324, 21.765], [6.985, 2.57, 23.348], [1.669, 5.341, 20.17], [8.73, 0.429, 20.108], [8.733, 8.963, 23.758], [9.118, 3.87, 16.786], [9.845, 10.002, 12.996], [8.736, -0.091, 22.241], [5.627, 4.832, 13.818], [6.983, 6.566, 21.744], [0.611, 8.28, 15.429], [7.345, 5.055, 13.179], [8.223, 4.838, 11.697], [4.486, 8.587, 14.116], [2.058, 9.153, 16.409], [1.559, 7.979, 19.606], [2.067, 3.638, 12.225], [9.035, 4.178, 18.746], [3.706, 10.341, 18.228], [3.728, 3.421, 14.913], [7.656, 3.053, 18.941], [2.892, 5.904, 14.932], [5.415, 9.403, 18.431], [2.321, 2.341, 15.162], [2.923, 5.086, 11.847], [4.53, 5.006, 15.2], [7.917, 3.107, 15.465], [-0.33, 0.871, 16.014], [4.714, 9.142, 16.562], [0.816, 8.694, 13.617], [9.715, 9.826, 15.238], [6.941, 8.351, 18.018], [6.946, 8.936, 15.328], [-0.447, 0.37, 17.696]]}, "run_times": ["melt and quench of 2 cells with the learned potential PET-MAD, 64 runs (167 atoms): 2,477 to 5,431 s each on 4 vCPUs (AMD EPYC, Intel Xeon).", "r²SCAN relaxation, 128 runs (167 atoms): 90 to 1,024 s each on 16 vCPUs (AMD EPYC, Intel Xeon).", "HSE06 single point, 4 runs (167 atoms): 403 to 511 s each on 16 vCPUs (AMD EPYC)."]}